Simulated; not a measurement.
{"property": "binding energies and charge levels of a defect pair", "host": "anatase TiO₂", "formula": "TiO2", "space_group": "I4_1/amd", "defect": "N on a site of O next to Y on a site of Ti", "symbol": "N_O–Y_Ti", "method": "The defects' values and the gaps are calculated by DFT, and not measured. The main ones are the hybrid HSE06's, with r²SCAN's beside them where those were obtained. The program is the DFT code, a plane-wave PAW code, at 420 eV, with one mean-value k-point in each supercell. In every functional the cell is held at r²SCAN's lattice, and the host's sites and the distances between them are r²SCAN's. At each charge r²SCAN relaxed many starts in the small cell (sites, bonds made or broken, spins and random moves), and the best of those in the main cell. HSE06 then relaxed the best few at the charges that might be stable, with further starts where a carrier might settle on one atom. Charged cells have Kumagai and Oba's correction (Phys. Rev. B 89, 195205), by our own code, with the static permittivity. Band edges are the perfect crystal's in the same functional, a hybrid's from a coarse mesh plus r²SCAN's change to a fine one, and they aren't shifted to the measured gap. As a check of the size, r²SCAN's lowest structures were relaxed again in the large cell. There is no spin–orbit coupling, dispersion term or vibrational energy. Each run's spin is collinear and fixed. Open shells with no net spin were tried only on dangling bonds in a covalent crystal, or where some moments had turned over by themselves. Holes on separate anions were mostly tried only with parallel spins, so their net spin is undecided.", "known_error": "Against 60 measured levels of pairs, most of them in Si and none a deep one in an oxide, this method's HSE06 missed by 0.09 eV on average and by at most 0.42, so close levels or spins may be in the wrong order, and 14 of the 60 came out metastable or at or beyond a band's edge. Against 18 measured binding energies HSE06 missed by 0.21 eV on average and by at most 0.74, nearly always binding too strongly. Other functionals' values weren't checked against measurements. Levels in wide-gap oxides and nitrides are probably less sure, since they move with the share of exact exchange. The large cell moved about 95% of r²SCAN's levels and bindings by 0.09 eV or less, though it tends to move a layered host's further. Searching 61 defects again, with three times the random moves, found a lower state in HSE06 for 5 of them, by 0.2 to 0.5 eV, and at 7 of 183 stable charges.", "definitions": "The two parts are nearest neighbours of their kinds of site, except where an atom has left its site and joins them, and an interstitial lies beside its partner or on an atom beside it. A binding energy is the separate parts' energy less the pair's, so it's positive where they attract. At a fixed charge the parts share it in the cheapest way that their counted states allow, which may leave a hole (h⁺) or an electron (e⁻) to the crystal. At a given Fermi level each has its own stable charge, and electrons come and go at that level. A neutral defect is the lowest of its neutral state and its charged ones with their carriers given to the crystal, at the band's edge or self-trapped. Each charge has the lowest sites, shape and spin that were found for it, so a level may join states on unlike sites. Levels are thermodynamic. Stable charges, structures and unlabelled values are HSE06's. A level at or just beyond an edge is of a localised state, and may lie inside the real gap, above all where HSE06's is too narrow. Another functional's values are for the same charges, from its own valence band, and may lie outside its own gap. They're left out where no such state was obtained in it, or its lowest isn't counted. A state isn't counted if a carrier has over 30% of its weight spread on the far half of the atoms, so shallow, hydrogen-like levels are missing, and such a donor or acceptor shows as charged across the gap. Nor is one in which the host breaks down at an extreme charge, by joining its anions with more holes than the parts bring or by further atoms leaving their sites, though most that have a milder charge's shape do count, as do most pairs with v_O at +2. Such states weren't searched in full. A state's energy is its cell's less the perfect cell's, with its electrons exchanged at the valence band's top and no reservoir for its atoms. Its nearest atoms are in Å from its middle. An atom's moment is the spin in its share of the cell, which can be a neighbour's dangling bond's. A small v is a vacancy.", "notes_with_values_in_HSE06_unless_they_name_another_method": ["Some of these results are doubtful; see the notes after them."], "band_gap_eV": {"HSE06": 3.65, "r2SCAN": 2.53}, "binding_energies": {"at_fixed_charge": [{"reaction": "N_O(+7) + Y_Ti(-1) → N_O–Y_Ti(+6)", "doubt": "Undecided, since in HSE06 it would move by +1.3 eV with the rearranged states that aren't counted.", "binding_eV": {"HSE06": -0.09, "r2SCAN": 0.23}}, {"reaction": "N_O(+5) + Y_Ti(-1) → N_O–Y_Ti(+4)", "doubt": "Undecided, since in HSE06 it would move by +0.5 eV with the rearranged states that aren't counted.", "binding_eV": {"HSE06": 0.36, "r2SCAN": 0.42, "r2SCAN_in_the_large_cell": 0.42}}, {"reaction": "N_O(+2) + Y_Ti(-1) → N_O–Y_Ti(+1)", "binding_eV": {"HSE06": 0.67, "r2SCAN": 0.75, "r2SCAN_in_the_large_cell": 0.75}}, {"reaction": "N_O(-1) + Y_Ti(-1) → N_O–Y_Ti(-2)", "binding_eV": {"HSE06": -0.43, "r2SCAN": -0.4, "r2SCAN_in_the_large_cell": -0.41}}], "by_fermi_level_in_HSE06": [{"fermi_level": "the host's own trapped hole's", "reaction": "N_O(+7) + Y_Ti(+1) + 2 e⁻ → N_O–Y_Ti(+6)", "doubt": "Undecided, since in HSE06 it would move by +0.3 eV with the rearranged states that aren't counted.", "binding_eV": {"HSE06": -0.88}}, {"fermi_level": "mid-gap", "reaction": "N_O(+5) + Y_Ti(-1) → N_O–Y_Ti(+4)", "doubt": "Undecided, since in HSE06 it would move by +0.5 eV with the rearranged states that aren't counted.", "binding_eV": {"HSE06": 0.36}}, {"fermi_level": "the conduction band's bottom", "reaction": "N_O(-1) + Y_Ti(-1) → N_O–Y_Ti(-2)", "binding_eV": {"HSE06": -0.43}}], "between_neutral_defects_in_HSE06": {"binding_eV": {"HSE06": 1.5}, "with_their_carriers_in_the_crystal": []}, "further_apart_in_r2SCAN": {"charge": -2, "about": "Some pairings beyond nearest neighbours, on the nearest pair's kinds of site, each relaxed once at its spin, with no search. A negative energy means that it's bound more strongly.", "pairings": [{"sites_apart_Å": 3.87, "energy_above_the_nearest_pair_eV": {"r2SCAN": -0.36}}, {"sites_apart_Å": 3.87, "energy_above_the_nearest_pair_eV": {"r2SCAN": -0.33}}, {"sites_apart_Å": 4.24, "energy_above_the_nearest_pair_eV": {"r2SCAN": -0.38}}, {"sites_apart_Å": 4.27, "energy_above_the_nearest_pair_eV": {"r2SCAN": -0.37}}, {"sites_apart_Å": 4.27, "energy_above_the_nearest_pair_eV": {"r2SCAN": -0.24}}, {"sites_apart_Å": 4.27, "energy_above_the_nearest_pair_eV": {"r2SCAN": -0.23}}]}}, "stable_charges_in_HSE06": [6, 4, 1, -2], "charge_transition_levels": [{"transition": "(+6/+4)", "above_valence_band_eV": {"HSE06": 1.2, "r2SCAN": 0.49}, "below_conduction_band_in_HSE06_eV": 2.45}, {"transition": "(+4/+1)", "above_valence_band_eV": {"HSE06": 2.07, "r2SCAN": 1.26, "r2SCAN_in_the_large_cell": 1.25}, "below_conduction_band_in_HSE06_eV": 1.58}, {"transition": "(+1/-2)", "above_valence_band_eV": {"HSE06": 2.43, "r2SCAN": 1.64, "r2SCAN_in_the_large_cell": 1.65}, "below_conduction_band_in_HSE06_eV": 1.22}], "levels_of_metastable_charges_between": [{"transition": "(+6/+5)", "above_valence_band_eV": {"HSE06": 1.66, "r2SCAN": 0.93}, "below_conduction_band_in_HSE06_eV": 1.98}, {"transition": "(+5/+4)", "above_valence_band_eV": {"HSE06": 0.73, "r2SCAN": 0.05}, "below_conduction_band_in_HSE06_eV": 2.92}, {"transition": "(+4/+3)", "above_valence_band_eV": {"HSE06": 2.14, "r2SCAN": 1.32}, "below_conduction_band_in_HSE06_eV": 1.51}, {"transition": "(+3/+2)", "above_valence_band_eV": {"HSE06": 2.4, "r2SCAN": 1.49}, "below_conduction_band_in_HSE06_eV": 1.25}, {"transition": "(+2/+1)", "above_valence_band_eV": {"HSE06": 1.65, "r2SCAN": 0.97}, "below_conduction_band_in_HSE06_eV": 1.99}, {"transition": "(+1/0)", "above_valence_band_eV": {"HSE06": 2.74, "r2SCAN": 1.93}, "below_conduction_band_in_HSE06_eV": 0.91}, {"transition": "(0/-1)", "above_valence_band_eV": {"HSE06": 2.42, "r2SCAN": 1.56}, "below_conduction_band_in_HSE06_eV": 1.23}, {"transition": "(-1/-2)", "above_valence_band_eV": {"HSE06": 2.13, "r2SCAN": 1.42}, "below_conduction_band_in_HSE06_eV": 1.51}], "parts_alone": {"N_O": {"stable_charges_in_HSE06": [7, 5, -1], "charge_transition_levels": [{"transition": "(+7/+5)", "above_valence_band_eV": {"HSE06": 1.42, "r2SCAN": 0.59, "r2SCAN_in_the_large_cell": 0.5}, "below_conduction_band_in_HSE06_eV": 2.22}, {"transition": "(+5/-1)", "above_valence_band_eV": {"HSE06": 2.12, "r2SCAN": 1.31, "r2SCAN_in_the_large_cell": 1.31}, "below_conduction_band_in_HSE06_eV": 1.53}], "levels_of_metastable_charges_between": [{"transition": "(+7/+6)", "above_valence_band_eV": {"HSE06": 1.9, "r2SCAN": 1.02, "r2SCAN_in_the_large_cell": 0.95}, "below_conduction_band_in_HSE06_eV": 1.74}, {"transition": "(+6/+5)", "above_valence_band_eV": {"HSE06": 0.94, "r2SCAN": 0.16, "r2SCAN_in_the_large_cell": 0.05}, "below_conduction_band_in_HSE06_eV": 2.71}, {"transition": "(+5/+4)", "above_valence_band_eV": {"HSE06": 2.27, "r2SCAN": 1.37, "r2SCAN_in_the_large_cell": 1.41}, "below_conduction_band_in_HSE06_eV": 1.38}, {"transition": "(+4/+3)", "above_valence_band_eV": {"HSE06": 2.41, "r2SCAN": 1.52, "r2SCAN_in_the_large_cell": 1.49}, "below_conduction_band_in_HSE06_eV": 1.24}, {"transition": "(+3/+2)", "above_valence_band_eV": {"HSE06": 1.83, "r2SCAN": 1.21, "r2SCAN_in_the_large_cell": 1.17}, "below_conduction_band_in_HSE06_eV": 1.82}, {"transition": "(+2/+1)", "above_valence_band_eV": {"HSE06": 2.68, "r2SCAN": 1.79}, "below_conduction_band_in_HSE06_eV": 0.96}, {"transition": "(+1/0)", "above_valence_band_eV": {"HSE06": 1.83, "r2SCAN": 0.98}, "below_conduction_band_in_HSE06_eV": 1.82}, {"transition": "(0/-1)", "above_valence_band_eV": {"HSE06": 1.68, "r2SCAN": 0.99, "r2SCAN_in_the_large_cell": 1.0}, "below_conduction_band_in_HSE06_eV": 1.97}]}, "Y_Ti": {"stable_charges_in_HSE06": [1, 0, -1], "charge_transition_levels": [{"transition": "(+1/0)", "above_valence_band_eV": {"HSE06": 0.85, "r2SCAN": 0.18, "r2SCAN_in_the_large_cell": 0.17}, "below_conduction_band_in_HSE06_eV": 2.79}, {"transition": "(0/-1)", "above_valence_band_eV": {"HSE06": 0.94, "r2SCAN": 0.26, "r2SCAN_in_the_large_cell": 0.27}, "below_conduction_band_in_HSE06_eV": 2.7}]}}, "states": [{"method": "HSE06", "charge": 6, "stable_for_fermi_levels_eV": [0.0, 1.2], "net_spin_μB": 0, "structure": "One N lies between the sites, with 3 O at 1.22 to 1.26 Å, 2 Ti at 2.73 Å and 1 Y at 2.90 Å. One Y lies on a 6-fold site of Ti, with 5 O at 2.06 to 2.55 Å and 1 N at 2.90 Å. A 3-fold site of O is empty, 4.26 Å from the N and 1.88 Å from the Y. Those two atoms are 2.90 Å apart. Of the host's other atoms, these have drawn apart: Ti–O from 1.99 to 2.70 Å and Ti–O from 1.99 to 2.68 Å.", "energy_eV": {"HSE06": -1176.557}, "of_which_Kumagai_Oba_correction_eV": 1.678, "nearest_atoms": ["N 1.50 0.01 -1.81", "Y 0.18 0.00 0.77", "O 2.03 -1.09 -1.80", "O 2.04 1.11 -1.82", "O 0.23 0.01 -1.78", "O -0.02 -0.01 2.82", "O 2.21 0.01 1.17", "O 0.08 -1.99 0.01", "O 0.08 2.00 0.01", "O -3.42 -0.02 2.35", "Ti -3.88 -0.01 0.50", "Ti -1.73 -0.02 3.39"], "next_state_found": {"method": "HSE06", "higher_by_eV": {"HSE06": 0.08}, "net_spin_μB": 0, "structure": "One O lies between the sites, with 1 N at 1.19 Å, 5 O at 2.14 to 2.70 Å, 1 Ti at 2.31 Å and 1 Y at 2.83 Å. One N lies between the sites, with 3 O at 1.19 to 1.28 Å, 1 Ti at 2.54 Å and 1 Y at 2.90 Å. One Y lies between the sites, with 7 O at 2.08 to 2.99 Å and 1 N at 2.90 Å. A 6-fold site of Ti is empty, 1.91 Å from the O, 2.27 Å from the N and 1.08 Å from the Y. A 3-fold site of O is empty, 3.83 Å from the O, 3.93 Å from the N and 1.14 Å from the Y. A 3-fold site of O is empty, 1.15 Å from the O, 2.27 Å from the N and 2.99 Å from the Y. Of the host's other atoms, these have drawn apart: O–Ti from 1.93 to 2.70 Å, Ti–O from 1.99 to 2.69 Å and O–Ti from 1.93 to 2.96 Å."}}, {"method": "HSE06", "charge": 5, "stable_for_fermi_levels_eV": null, "net_spin_μB": 1, "structure": "One N lies between the sites, with 3 O at 1.31 to 1.33 Å, 2 Ti at 2.69 to 2.70 Å and 1 Y at 2.71 Å. One Y lies on a 6-fold site of Ti, with 5 O at 2.06 to 2.43 Å and 1 N at 2.71 Å. A 3-fold site of O is empty, 4.21 Å from the N and 1.96 Å from the Y. Those two atoms are 2.71 Å apart. Its largest moments, in μB, are 0.46 on N, 0.16 on O, 0.16 on O and 0.15 on O.", "energy_eV": {"HSE06": -1174.892}, "of_which_Kumagai_Oba_correction_eV": 1.19}, {"method": "HSE06", "charge": 4, "stable_for_fermi_levels_eV": [1.2, 2.07], "net_spin_μB": 0, "structure": "One N lies between the sites, with 2 O at 1.24 to 1.25 Å, 1 Ti at 2.74 Å and 1 Y at 2.96 Å. One Y lies on a 6-fold site of Ti, with 6 O at 2.09 to 2.46 Å and 1 N at 2.96 Å. A 3-fold site of O is empty, 2.07 Å from the N and 3.94 Å from the Y. Those two atoms are 2.96 Å apart. Of the host's other atoms, these have drawn apart: Ti–O from 1.99 to 2.67 Å and Ti–O from 1.93 to 2.72 Å.", "energy_eV": {"HSE06": -1174.163}, "of_which_Kumagai_Oba_correction_eV": 0.847, "nearest_atoms": ["N -0.36 -0.70 -0.74", "Y 1.15 -0.60 1.80", "O -0.69 -1.90 -0.70", "O 0.88 -0.58 -0.64", "O 0.63 1.42 -2.30", "O 3.17 -0.54 2.31", "O -0.91 -0.61 2.30", "O 1.19 -2.65 1.13", "O 1.13 -0.58 3.96", "O 1.01 1.46 1.11", "O -2.54 1.27 -2.37", "Ti -0.92 1.32 -3.24", "Ti 1.38 1.69 -0.68", "Ti -2.99 1.30 -0.53", "O -2.87 -0.56 -0.16", "O -2.57 3.15 -0.22"], "next_state_found": {"method": "HSE06", "higher_by_eV": {"HSE06": 0.36}, "net_spin_μB": 0, "structure": "One N lies between the sites, with 2 O at 1.23 Å, 1 Y at 2.53 Å and 2 Ti at 2.66 to 2.67 Å. One Y lies on a 6-fold site of Ti, with 5 O at 2.09 to 2.17 Å and 1 N at 2.53 Å. A 3-fold site of O is empty, 1.13 Å from the N and 2.04 Å from the Y. Those two atoms are 2.53 Å apart. Of the host's other atoms, these have drawn apart: Ti–O from 1.99 to 2.66 Å, Ti–O from 1.99 to 2.68 Å and Ti–O from 1.93 to 2.52 Å."}}, {"method": "HSE06", "charge": 3, "stable_for_fermi_levels_eV": null, "net_spin_μB": 1, "structure": "One N lies between the sites, with 2 O at 1.35 to 1.36 Å, 1 Ti at 2.73 Å and 1 Y at 2.88 Å. One Y lies on a 6-fold site of Ti, with 6 O at 2.12 to 2.36 Å and 1 N at 2.88 Å. A 3-fold site of O is empty, 1.97 Å from the N and 3.87 Å from the Y. Those two atoms are 2.88 Å apart. Its largest moments, in μB, are 0.66 on N, 0.15 on O and 0.12 on O.", "energy_eV": {"HSE06": -1172.021}, "of_which_Kumagai_Oba_correction_eV": 0.463}, {"method": "HSE06", "charge": 2, "stable_for_fermi_levels_eV": null, "net_spin_μB": 2, "structure": "One N lies between the sites, with 1 O at 1.24 Å, 1 Ti at 2.27 Å and 1 Y at 2.51 Å. One Y lies on a 6-fold site of Ti, with 5 O at 2.12 to 2.18 Å and 1 N at 2.51 Å. A 3-fold site of O is empty, 1.11 Å from the N and 1.95 Å from the Y. Those two atoms are 2.51 Å apart. Its largest moments, in μB, are 1.29 on N and 0.48 on O.", "energy_eV": {"HSE06": -1169.621}, "of_which_Kumagai_Oba_correction_eV": 0.285}, {"method": "HSE06", "charge": 1, "stable_for_fermi_levels_eV": [2.07, 2.43], "net_spin_μB": 1, "structure": "One N lies 0.64 Å from a 3-fold site of O, with 1 O at 1.33 Å, 2 Ti at 1.98 to 2.13 Å and 1 Y at 2.42 Å. One Y lies on a 6-fold site of Ti, with 5 O at 2.12 to 2.26 Å and 1 N at 2.42 Å. Those two atoms are 2.42 Å apart. Of the host's other atoms, these have drawn apart: Ti–O from 1.93 to 2.67 Å. Its largest moments, in μB, are 0.67 on N and 0.29 on O.", "energy_eV": {"HSE06": -1167.968}, "of_which_Kumagai_Oba_correction_eV": 0.103, "nearest_atoms": ["N 0.00 1.15 0.36", "Y 0.00 -1.15 -0.36", "O 0.01 2.12 1.28", "Ti 0.00 2.81 -0.72", "O -2.02 -1.15 -1.00", "O 2.03 -1.16 -0.99", "Ti 0.01 0.40 2.35", "O -0.01 -3.24 0.10", "O 0.00 -1.31 1.83", "O 0.00 -1.22 -2.62", "O -1.89 2.58 -0.93", "O 1.89 2.58 -0.94"], "next_state_found": {"method": "HSE06", "higher_by_eV": {"HSE06": 0.46}, "net_spin_μB": 1, "structure": "One N lies between the sites, with 1 O at 1.33 Å, 1 Ti at 1.98 Å and 1 Y at 2.40 Å. One Y lies on a 6-fold site of Ti, with 5 O at 2.12 to 2.22 Å and 1 N at 2.40 Å. A 3-fold site of O is empty, 1.13 Å from the N and 1.90 Å from the Y. Those two atoms are 2.40 Å apart. Its largest moments, in μB, are 0.73 on N and 0.20 on O."}}, {"method": "HSE06", "charge": 0, "stable_for_fermi_levels_eV": null, "net_spin_μB": 0, "structure": "One N lies 0.65 Å from a 3-fold site of O, with 1 O at 1.46 Å, 2 Ti at 1.88 to 1.99 Å and 1 Y at 2.31 Å. One Y lies on a 6-fold site of Ti, with 5 O at 2.13 to 2.27 Å and 1 N at 2.31 Å. Those two atoms are 2.31 Å apart.", "energy_eV": {"HSE06": -1165.228}, "of_which_Kumagai_Oba_correction_eV": 0}, {"method": "HSE06", "charge": -1, "stable_for_fermi_levels_eV": null, "net_spin_μB": 1, "structure": "One N lies 0.37 Å from a 3-fold site of O, with 2 Ti at 1.97 to 1.98 Å and 1 Y at 2.34 Å. One Y lies on a 6-fold site of Ti, with 5 O at 2.13 to 2.24 Å and 1 N at 2.34 Å. Those two atoms are 2.34 Å apart. Its largest moments, in μB, are 0.86 on N.", "energy_eV": {"HSE06": -1162.813}, "of_which_Kumagai_Oba_correction_eV": -0.048}, {"method": "HSE06", "charge": -2, "stable_for_fermi_levels_eV": [2.43, 3.65], "net_spin_μB": 0, "structure": "One N lies on a 3-fold site of O, with 2 Ti at 1.82 Å and 1 Y at 2.27 Å. One Y lies on a 6-fold site of Ti, with 5 O at 2.13 to 2.25 Å and 1 N at 2.27 Å. Those two atoms are 2.27 Å apart.", "energy_eV": {"HSE06": -1160.68}, "of_which_Kumagai_Oba_correction_eV": -0.02, "nearest_atoms": ["N 0.00 0.00 -1.13", "Y 0.00 0.00 1.13", "Ti 0.00 -1.81 -1.35", "Ti 0.01 1.81 -1.35", "O 2.05 0.00 1.71", "O -2.05 0.00 1.71", "O 0.00 -2.06 0.57", "O 0.01 2.06 0.57", "O 0.00 0.00 3.38"], "next_state_found": {"method": "HSE06", "higher_by_eV": {"HSE06": 0.03}, "net_spin_μB": 0, "structure": "One N lies on a 3-fold site of O, with 2 Ti at 1.79 to 1.81 Å and 1 Y at 2.16 Å. One Y lies on a 6-fold site of Ti, with 5 O at 2.12 to 2.25 Å and 1 N at 2.16 Å. Those two atoms are 2.16 Å apart."}}], "search": {"charges_tried": [-4, -3, -2, -1, 0, 1, 2, 3, 4, 5, 6, 7, 8], "r2SCAN_relaxations_in_the_small_cell": 734, "r2SCAN_relaxations_in_the_main_cell": 76, "HSE06_relaxations": 40}, "host_crystal": {"lattice": "relaxed in r²SCAN", "primitive_cell_Å": ["-3.7778 0.0000 0.0000", "0.0000 -3.7778 0.0000", "1.8889 1.8889 4.7916"], "atoms_Å": ["Ti 0.0000 -0.9445 1.1979", "Ti -1.8889 -0.9445 3.5937", "O 0.0000 -2.8334 0.7885", "O -1.8889 0.9445 4.0031", "O 0.0000 -0.9445 3.1843", "O -1.8889 -0.9445 1.6073"], "static_permittivity_in_r2SCAN_xx_yy_zz": [57.0, 57.0, 27.0], "supercells": {"small": {"atoms": 72, "nearest_image_Å": 9.6}, "main": {"atoms": 162, "nearest_image_Å": 12.8, "matrix": [[2, -1, 2], [1, -2, -2], [4, 1, 1]], "k_point": [0.23, -0.23, -0.208]}, "large": {"atoms": 324, "nearest_image_Å": 16.5}}}, "notes_on_the_results": {"notes_with_values_in_HSE06_unless_they_name_another_method": ["N_O–Y_Ti(+6) fits a point charge poorly, so its correction may be off by 0.2 eV, by a rough estimate.", "N_O–Y_Ti(+4) has rearranged so that its parts' sites are 3.87 Å apart, against 1.93 Å for the nearest such sites, so its binding and levels aren't those of a plain pair on nearest sites. One on neighbouring sites was 0.36 eV higher.", "N_O–Y_Ti(+4) fits a point charge poorly, so its correction may be off by 0.2 eV, by a rough estimate.", "N_O–Y_Ti(+4) has a state in which atoms of the host have joined or left their sites, which isn't counted, whether the host or a guest holds the further holes. It would lie under the less positive charges for a Fermi level below 2.24 eV. The state that is given lies 0.51 eV above it.", "N_O–Y_Ti(+6) has a state in which atoms of the host have joined or left their sites, which isn't counted, whether the host or a guest holds the further holes. It would lie under the less positive charges for a Fermi level below 2.06 eV. The state that is given lies 1.73 eV above it.", "N_O–Y_Ti(+7) has a state in which atoms of the host have joined or left their sites, which isn't counted, whether the host or a guest holds the further holes. It would lie under the less positive charges for a Fermi level below 1.42 eV.", "N_O(+7) has more of the host's atoms off their sites than at -1, so its further carriers may be held by the rearranged host as much as by the defect.", "N_O(+7) fits a point charge poorly, so its correction may be off by 0.2 eV, by a rough estimate.", "N_O(+7) has a state in which atoms of the host have joined or left their sites, which isn't counted, whether the host or a guest holds the further holes. It would lie under the less positive charges for a Fermi level below 1.62 eV. The state that is given lies 0.39 eV above it.", "Y_Ti(+1) has a state in which atoms of the host have joined or left their sites to take the further holes, which isn't counted. It would lie under the less positive charges for a Fermi level below 1.15 eV. The state that is given lies 0.50 eV above it.", "Y_Ti(+2) has a state in which atoms of the host have joined or left their sites to take the further holes, which isn't counted. It would lie under the less positive charges for a Fermi level below 1.11 eV.", "In HSE06 the host traps a hole by itself, 0.51 eV from the band's edge, so a further one that a defect holds no more than 0.05 eV deeper isn't counted."]}, "run_times": ["search of many r²SCAN relaxations, four at a time, in the small cell, 15 runs (72 atoms): 744 to 2,158 s each on 16 vCPUs (AMD EPYC).", "r²SCAN relaxation, in the main cell, 83 runs: 55 to 485 s each on 8 vCPUs (AMD EPYC).", "HSE06 band edges, in the primitive cell (6 atoms): 9 s on 32 vCPUs (AMD EPYC).", "r²SCAN band edges, in the primitive cell, 2 runs (6 atoms): 6 to 23 s each on 32 vCPUs (AMD EPYC).", "HSE06 relaxation, in the main cell, 41 runs: 6 to 26 s each on one H100.", "r²SCAN relaxation, in the large cell, 6 runs: 5 to 40 s each on one H100."]}